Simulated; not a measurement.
{"film": "amorphous In–Ga–Sn–Zn oxide (In:Ga:Sn:Zn = 2:1:1:2)", "defect": "one added H", "series": "Added H atoms in amorphous In–Ga–Sn–Zn oxide (In:Ga:Sn:Zn = 2:1:1:2), from site to site", "method": "Plane-wave PAW DFT in our DFT code, at the one k-point (¼, ¼, ¼) and at the film's own fixed lattice. r²SCAN found the structures, with the middle of a smooth cutoff at 330 eV in the searches and then at 540 eV. HSE06, DD-PBE0 and HISS are single points at those structures, at 510 eV. DD-PBE0 has 1/ε∞ = 0.259 of exact exchange, by the film's calculated ε∞, and HISS is a double range-separated hybrid. An even number of electrons was relaxed without spin, and then tested for a lower magnetic state in r²SCAN, but in the hybrids only at saddles with a narrow gap. \"HSE06, relaxed\" is no single point, but has each structure converged again in HSE06. At each charge DFT relaxed starting structures about the site, and for a full shell that stayed there a learned potential proposed more. The lowest form at the site was taken, which needn't be the lowest in the cell. Where hops were searched, it then settled, step by step, into any lower minimum that it reaches with its electrons kept, either over less than 0.2 eV or, if that minimum is no hop away, by a way no higher than its lowest hop. Values are for the settled form unless they say otherwise. H was searched throughout one sphere, of radius 3.5 Å about an O, so its forms lie at different places. At +1 it's a hydroxyl. At −1 it was searched as H⁻ on metal, and separately as a hydroxyl beside two electrons that metals trap within 4.2 Å of the H, and a level takes the lower of those in each method unless it says otherwise. That second search mostly began by drawing two metals together as the O between them made way, or by making room for a lone pair on any Sn, Sb or Ge. It had no learned potential, hops or settling, so how fast its form arises is unknown, and charge 0 wasn't started from it. A hop moves an O or H by over 1.5 Å to another site, or changes what an H is bonded to. It keeps any trapped electrons at every minimum and saddle on its way, and in r²SCAN has a barrier back of at least 0.15 eV. Its barrier is r²SCAN's highest saddle over the start, with no zero-point energy or correction for images. Where it has several, those within 0.1 eV of that one were tested too, and some lower ones, as where its prefactor is large. Its rate adds the waiting time over any of them that lengthens the wait by a quarter or more in some method. An untested one may still be the slowest. A rate is along that one way, and counts no time in any minimum but the start. A hop's end may fall further. A single hop may be undone, so these aren't the activation energies of diffusion. Climbing-image nudged elastic bands (NEBs) ran towards the likeliest neighbouring minima. A saddle was sought at each hump, and any that converged was relaxed down both sides, until saddles, or NEBs with no hump, joined the two ends, or a few rounds had run. The lowest hops found are given, with each sort of end in turn. Rates are from harmonic transition-state theory with quantum modes and no thermal expansion, times Skodje and Truhlar's tunnelling factor for a parabolic barrier. A prefactor is one saddle's rate divided by exp(−barrier/kT), so it includes the zero-point energy, which the barrier leaves out. Every method's rate has r²SCAN's prefactor, in which any other mode within 15 cm⁻¹ of zero counts as 15. The modes are the whole cell's, at the lower cutoff. Structures and charges are r²SCAN's. A metal counts as bonded to O and to H within 2.65 and 2.45 Å for In, 2.35 and 2.2 Å for Ga, 2.6 and 2.35 Å for Sn and 2.5 and 2.25 Å for Zn. A bond to O is broken or made if it passes that by 0.15 Å on both sides. Coordinates are in Å from the O, the vacant site, the H or the middle of two H.", "film's_making": "The film is modelled by 6 cubic and periodic cells of 145 atoms, with no surface and no hydrogen of their own. They're fully oxidised (In at +3, Ga at +3, Sn at +4, Zn at +2), so no cation dopes them, and they have no carriers. A learned potential cooled each from a melt, at 30 K/ps from 1,900 to 700 K, at no pressure. Its cations began mixed at random, and cells so small can't show whether they would separate. 1 more of this film's cells was dropped for beginning to crystallise. r²SCAN relaxed the cells to zero pressure, though a cube keeps a shear stress, mostly of 1 to 2 GPa, and aged them: it put a vacancy (neutral, and +2) or a proton at each O, or a hydride beside each metal atom, relaxed, undid that and relaxed again, and kept forms that were over 0.04 eV lower with no O–O or metal–metal bond. A wider search can still find lower ones. A sputtered or ALD film isn't made so, and its structure may differ.", "known_errors": "A random sample of defects was repeated, across some tens of amorphous oxides of In or Sn with various other cations. At the same structures, 55 r²SCAN barriers differed in VASP by 0.04 eV (root mean square; 5% of their mean). Against the RPA at the same structures, 227 barriers differed by 14% of their mean in r²SCAN, 8% in HSE06, 7% in DD-PBE0 and 18% in HISS (root mean squares). On average r²SCAN's were 7% lower, and HISS's 7% higher. The following tests are of the same methods in amorphous In–Ga–Zn oxides, and not in this film. At 34 sites r²SCAN's search was repeated with twice the effort and another seed. Of their 50 lowest barriers, 37 stayed within 0.05 eV. The rest moved by a median of 24%, and three several-fold, mostly as the defect began in another form. At the full cutoff and with opposite finite differences, 12 hops' r²SCAN prefactors moved by 0.08 of a decade (root mean square; 20%), but the harmonic approximation itself wasn't tested. Converged again in cells eight times as large, in r²SCAN at the lower cutoff, 61 barriers moved by 0.10 eV (root mean square; 12% of their mean), and most where the defect rearranges the film widely. Nine more had saddles whose filled level lay over r²SCAN's conduction edge or within 0.3 eV of it, and at least four of those ionised. Even with their electrons kept at the defect, the nine fell by 25% on average (17% in HSE06 at those structures), and two by over 75%. ", "lab_check": "Nothing that this method gives for defects in this film has been checked against measurements. Against six measured amorphous oxides with Sn or Mg, HSE06's gaps were on average 31% too narrow, and HISS's and DD-PBE0's 12 and 15% off (root mean squares). What follows is of the same method in oxides of In, Ga and Zn alone. We found no measurement of single hops in a film, or of H⁻'s, so only H⁺'s long-range diffusion was tested. For H⁺ in crystalline In₂O₃, HSE06's diffusivity at 450 °C was 6 times the measured one, within our bar of 30 times, but its activation energy was 44% (0.21 eV) too high, which misses our bar of 25%. In amorphous InGaZnO₄, HSE06's diffusivity (a geometric mean of eight cells) was off from four measured ones by a factor of 12 (from the logarithms' root mean square), within the bar of 30, being about 12 times too low at 100 °C and 19 times too high at 400. Its activation energy was 54% (0.44 eV) over the slope through those four, which misses the bar of 25%, and the other methods' were 46 to 68% over. The search was widened after the first comparison, in which HSE06 had a factor of 14 and 61%. The four are from one study, by way of a later paper's figure, of films rich in H whose ratio we took to be 1:1:1, and don't lie on one line: deuterium's slope up to 200 °C is 0.89 eV, and H's from 300 °C is 1.29. In crystalline ZnO, where we set no bar as measured slopes disagree, HSE06's diffusivity at 300 °C was about 85 times two measured ones, which traps may lower. Models of films' anneals and transistors' drift that were built on like calculations have missed their tests against measurements.", "cell": {"atoms": "In20 Ga10 Sn10 Zn20 O85", "side_Å": 12.19, "film's_density_g/cm³": 6.36}, "site": "cell 3, site 74, an O that was chosen at random, apart from its cell's others", "charges": [{"charge": "+1", "start": {"hydrogen_is": "a hydroxyl", "hydrogen": [{"nearest_O_Å": 0.995, "next_O_Å": 1.73, "between_those_O_Å": 2.71, "nearest_O's_metals": "Zn at 2.03 Å (4 O), In at 2.27 Å (6 O), In at 2.39 Å (6 O)", "Bader_charge_e": 0.61}]}, "search": "13 relaxations at neighbouring places, 33 NEBs and 39 saddles", "hops": [{"hop": "the proton moves to another O", "saddles_on_the_way": 1, "at_the_highest": "H turns on its O", "H_moves_Å": [2.75], "film's_change": {"furthest_move": "Zn by 0.85 Å", "move_over_0.5_Å": "1 Zn", "bonds_broken": "1 Zn–O", "bonds_made": "1 Zn–O"}, "saddle": {"its_unstable_mode_moves_most": "H", "hydrogen": [{"nearest_O_Å": 0.965, "next_O_Å": 2.39, "between_those_O_Å": 3.08, "nearest_O's_metals": "In at 2.19 Å (5 O), In at 2.22 Å (6 O), In at 2.56 Å (6 O)", "Bader_charge_e": 0.52}], "atoms_within_3.5_Å_of_the_moving_H_xyz": "H 0.00 0.00 0.00; O -0.37 -0.02 -0.89; Zn -0.62 0.47 1.96; O -0.25 -1.63 1.73; In 1.24 -1.25 -1.77; O 2.14 -1.53 0.12; In -2.55 0.16 -0.69; O 2.34 0.88 -1.18; O -2.42 0.60 1.33; O 1.27 1.64 1.94; In 2.81 0.46 0.88; In 0.75 1.83 -2.26; O -0.50 2.91 -0.91; Zn -1.20 -3.07 0.77", "imaginary_wavenumber_cm⁻¹": 339}, "end": {"hydrogen_is": "a hydroxyl", "hydrogen": [{"nearest_O_Å": 1.047, "next_O_Å": 1.46, "between_those_O_Å": 2.5, "nearest_O's_metals": "Zn at 1.96 Å (4 O), In at 2.15 Å (6 O), In at 2.20 Å (6 O)", "Bader_charge_e": 0.62}]}, "end_over_the_start_eV": {"r²SCAN": 0.35, "HSE06": 0.42, "DD-PBE0": 0.43, "HISS": 0.55, "HSE06, relaxed": 0.42}, "barrier_eV": {"r²SCAN": 0.7, "HSE06": 0.79, "DD-PBE0": 0.79, "HISS": 0.84, "HSE06, relaxed": 0.79}, "barrier's_range_across_methods": {"eV": 0.14, "percent_of_their_mean": 17}, "zero-point_change_eV": -0.05, "rates": {"100 °C": {"prefactor_THz": 290.0, "log10_of_the_rate_per_second": {"r²SCAN": 4.9, "HSE06": 3.8, "DD-PBE0": 3.8, "HISS": 3.1, "HSE06, relaxed": 3.8}, "range_in_decades": 1.8, "H's_rate_over_D's": 1.4}, "250 °C": {"prefactor_THz": 270.0, "log10_of_the_rate_per_second": {"r²SCAN": 7.6, "HSE06": 6.8, "DD-PBE0": 6.8, "HISS": 6.3, "HSE06, relaxed": 6.8}, "range_in_decades": 1.3, "H's_rate_over_D's": 1.3}, "400 °C": {"prefactor_THz": 270.0, "log10_of_the_rate_per_second": {"r²SCAN": 9.2, "HSE06": 8.5, "DD-PBE0": 8.5, "HISS": 8.1, "HSE06, relaxed": 8.5}, "range_in_decades": 1.0, "H's_rate_over_D's": 1.3}}}, {"hop": "the proton moves to another O", "saddles_on_the_way": 2, "H_moves_Å": [2.37], "film's_change": {"furthest_move": "O by 0.59 Å", "move_over_0.5_Å": "1 O", "bonds_broken": "1 Ga–O and 1 Zn–O", "bonds_made": "1 In–O and 1 Zn–O"}, "saddle": {"its_unstable_mode_moves_most": "H", "hydrogen": [{"nearest_O_Å": 1.129, "next_O_Å": 1.35, "between_those_O_Å": 2.47, "nearest_O's_metals": "In at 2.22 Å (6 O), In at 2.24 Å (5 O), In at 2.30 Å (6 O)", "Bader_charge_e": 0.62}], "atoms_within_3.5_Å_of_the_moving_H_xyz": "H 0.00 0.00 0.00; O 0.66 -0.33 0.85; O -0.57 0.55 -1.10; In 1.28 1.81 1.09; Ga -1.28 2.14 -0.70; O -0.69 2.36 1.02; Zn -1.51 -2.12 0.64; In 2.05 -1.79 -0.06; O -1.27 -2.19 -1.34; O 1.55 -1.39 -2.10; In -0.02 -0.30 -2.94; In 0.65 -1.31 2.94; O 2.94 1.52 -0.08", "imaginary_wavenumber_cm⁻¹": 377}, "end": {"hydrogen_is": "a hydroxyl", "hydrogen": [{"nearest_O_Å": 0.97, "next_O_Å": 2.47, "between_those_O_Å": 2.88, "nearest_O's_metals": "In at 2.25 Å (5 O), In at 2.27 Å (6 O), In at 2.30 Å (6 O)", "Bader_charge_e": 0.58}]}, "end_over_the_start_eV": {"r²SCAN": 0.51, "HSE06": 0.56, "DD-PBE0": 0.55, "HISS": 0.52, "HSE06, relaxed": 0.55}, "barrier_eV": {"r²SCAN": 0.85, "HSE06": 0.9, "DD-PBE0": 0.91, "HISS": 1.02, "HSE06, relaxed": 0.9}, "barrier's_range_across_methods": {"eV": 0.17, "percent_of_their_mean": 18}, "zero-point_change_eV": -0.12, "rates": {"100 °C": {"prefactor_THz": 710.0, "log10_of_the_rate_per_second": {"r²SCAN": 3.4, "HSE06": 2.6, "DD-PBE0": 2.5, "HISS": 1.1, "HSE06, relaxed": 2.7}, "range_in_decades": 2.3, "H's_rate_over_D's": 2.9}, "250 °C": {"prefactor_THz": 280.0, "log10_of_the_rate_per_second": {"r²SCAN": 6.3, "HSE06": 5.7, "DD-PBE0": 5.6, "HISS": 4.7, "HSE06, relaxed": 5.7}, "range_in_decades": 1.6, "H's_rate_over_D's": 2.2}, "400 °C": {"prefactor_THz": 170.0, "log10_of_the_rate_per_second": {"r²SCAN": 7.9, "HSE06": 7.5, "DD-PBE0": 7.4, "HISS": 6.6, "HSE06, relaxed": 7.5}, "range_in_decades": 1.3, "H's_rate_over_D's": 1.8}}}, {"hop": "the proton moves to another O", "saddles_on_the_way": 2, "H_moves_Å": [1.64], "film's_change": {"furthest_move": "O by 1.38 Å", "move_over_0.5_Å": "2 O", "bonds_broken": "1 In–O and 1 Sn–O", "bonds_made": "1 Zn–O"}, "saddle": {"its_unstable_mode_moves_most": "H", "hydrogen": [{"nearest_O_Å": 1.085, "next_O_Å": 1.44, "between_those_O_Å": 2.52, "nearest_O's_metals": "Ga at 1.83 Å (4 O), Zn at 2.15 Å (4 O), In at 2.25 Å (6 O)", "Bader_charge_e": 0.62}], "atoms_within_3.5_Å_of_the_moving_H_xyz": "H 0.00 0.00 0.00; O 0.51 0.62 -0.74; O -0.83 -0.75 0.91; Ga 0.43 2.21 0.15; O 0.79 -2.19 -0.64; Zn 0.63 -1.89 1.55; In -1.35 -2.03 -0.66; O -1.47 2.04 0.42; Zn -1.10 1.01 -2.12; Zn -2.50 0.38 0.74; O -2.43 -0.17 -1.40; In 1.74 -0.60 -2.16; O 1.10 2.19 1.84; O 2.44 -0.60 1.96; O 0.11 0.11 -3.45", "imaginary_wavenumber_cm⁻¹": 110}, "end": {"hydrogen_is": "a hydroxyl", "hydrogen": [{"nearest_O_Å": 0.987, "next_O_Å": 1.81, "between_those_O_Å": 2.76, "nearest_O's_metals": "Zn at 2.06 Å (5 O), Zn at 2.14 Å (5 O), In at 2.18 Å (5 O)", "Bader_charge_e": 0.59}]}, "end_over_the_start_eV": {"r²SCAN": 0.55, "HSE06": 0.49, "DD-PBE0": 0.49, "HISS": 0.46, "HSE06, relaxed": 0.5}, "barrier_eV": {"r²SCAN": 0.92, "HSE06": 0.89, "DD-PBE0": 0.9, "HISS": 0.96, "HSE06, relaxed": 0.89}, "barrier's_range_across_methods": {"eV": 0.07, "percent_of_their_mean": 8}, "zero-point_change_eV": -0.08, "rates": {"100 °C": {"prefactor_THz": 160.0, "log10_of_the_rate_per_second": {"r²SCAN": 1.7, "HSE06": 2.1, "DD-PBE0": 2.0, "HISS": 1.2, "HSE06, relaxed": 2.1}, "range_in_decades": 0.9, "H's_rate_over_D's": 1.7}, "250 °C": {"prefactor_THz": 95.0, "log10_of_the_rate_per_second": {"r²SCAN": 5.1, "HSE06": 5.4, "DD-PBE0": 5.3, "HISS": 4.7, "HSE06, relaxed": 5.4}, "range_in_decades": 0.7, "H's_rate_over_D's": 1.5}, "400 °C": {"prefactor_THz": 70.0, "log10_of_the_rate_per_second": {"r²SCAN": 6.9, "HSE06": 7.1, "DD-PBE0": 7.1, "HISS": 6.6, "HSE06, relaxed": 7.2}, "range_in_decades": 0.5, "H's_rate_over_D's": 1.3}}}]}, {"charge": "−1", "start": {"hydrogen_is": "H on metal", "hydrogen": [{"nearest_O_Å": 2.587, "its_metals": "Sn at 1.75 Å (5 O), In at 2.35 Å (5 O)", "Bader_charge_e": -0.4}]}, "search": "40 relaxations at neighbouring places, 26 NEBs and 27 saddles", "ionising": "It can give electrons to the conduction band, as it becomes a hydroxyl. In r²SCAN the lowest such way found has its top 1.76 eV over the start. That is only an upper bound, and has no rate, since the band lies well over its true edge at this k-point.", "hops": [{"hop": "H moves among the metals", "saddles_on_the_way": 2, "H_moves_Å": [3.12], "film's_change": {"furthest_move": "O by 1.81 Å", "move_over_0.5_Å": "4 O and 4 Zn", "bonds_broken": "3 In–O and 6 Zn–O", "bonds_made": "1 In–O, 2 Sn–O and 3 Zn–O"}, "saddle": {"its_unstable_mode_moves_most": "H", "hydrogen": [{"nearest_O_Å": 2.465, "its_metals": "Zn at 2.03 Å (4 O), In at 2.15 Å (5 O)", "Bader_charge_e": -0.49}], "atoms_within_3.5_Å_of_the_moving_H_xyz": "H 0.00 0.00 0.00; Zn -1.61 0.43 -1.17; In -0.57 -2.05 0.32; Zn 2.03 -0.43 -0.96; O -1.78 1.64 0.45; Sn -1.03 0.67 2.21; O -1.52 -1.50 -1.43; O 1.50 -2.10 0.00; O 0.74 -0.26 2.60; O 2.72 0.74 0.51; O -2.02 -1.11 1.75; O 1.18 -0.91 -2.76; O -1.06 1.51 -2.81", "imaginary_wavenumber_cm⁻¹": 219}, "end": {"hydrogen_is": "H on metal", "hydrogen": [{"nearest_O_Å": 2.528, "its_metals": "Zn at 1.87 Å (5 O), Zn at 1.97 Å (4 O), Zn at 1.98 Å (4 O)", "Bader_charge_e": -0.49}]}, "end_over_the_start_eV": {"r²SCAN": 0.06, "HSE06": 0.12, "DD-PBE0": 0.13, "HISS": 0.23, "HSE06, relaxed": 0.12}, "barrier_eV": {"r²SCAN": 0.86, "HSE06": 0.98, "DD-PBE0": 1.0, "HISS": 1.27, "HSE06, relaxed": 0.96}, "barrier's_range_across_methods": {"eV": 0.42, "percent_of_their_mean": 41}, "zero-point_change_eV": -0.12, "rates": {"100 °C": {"prefactor_THz": 350.0, "log10_of_the_rate_per_second": {"r²SCAN": 3.0, "HSE06": 1.4, "DD-PBE0": 1.1, "HISS": -2.7, "HSE06, relaxed": 1.6}, "range_in_decades": 5.6, "H's_rate_over_D's": 1.8}, "250 °C": {"prefactor_THz": 180.0, "log10_of_the_rate_per_second": {"r²SCAN": 6.0, "HSE06": 4.8, "DD-PBE0": 4.6, "HISS": 2.0, "HSE06, relaxed": 5.0}, "range_in_decades": 4.0, "H's_rate_over_D's": 1.5}, "400 °C": {"prefactor_THz": 130.0, "log10_of_the_rate_per_second": {"r²SCAN": 7.7, "HSE06": 6.8, "DD-PBE0": 6.6, "HISS": 4.6, "HSE06, relaxed": 6.9}, "range_in_decades": 3.1, "H's_rate_over_D's": 1.4}}}, {"hop": "from H on metal to a hydroxyl", "saddles_on_the_way": 2, "H_moves_Å": [2.26], "film's_change": {"furthest_move": "O by 2.00 Å", "move_over_0.5_Å": "4 O and 2 Zn", "bonds_broken": "1 In–O, 1 Sn–O and 5 Zn–O", "bonds_made": "2 Sn–O and 3 Zn–O"}, "saddle": {"its_unstable_mode_moves_most": "H", "hydrogen": [{"nearest_O_Å": 1.403, "next_O_Å": 2.74, "between_those_O_Å": 3.51, "nearest_O's_metals": "Zn at 1.99 Å (4 O), In at 2.23 Å (6 O), Sn at 2.35 Å (6 O)", "its_metals": "Sn at 1.92 Å (5 O), Zn at 2.22 Å (4 O)", "Bader_charge_e": 0.01}], "atoms_within_3.5_Å_of_the_moving_H_xyz": "H 0.00 0.00 0.00; O -0.51 0.87 -0.97; Sn 0.28 -0.67 1.77; Zn -0.43 -0.81 -2.02; In 0.58 2.45 0.17; O 0.92 1.35 2.20; O -1.52 0.29 2.49; O -0.78 -2.58 1.27; In -2.83 0.69 0.93; O 0.11 -2.59 -1.82; O -1.31 2.72 1.23; O 2.08 -1.64 2.22; O 1.31 2.57 -1.95", "imaginary_wavenumber_cm⁻¹": 1088}, "end": {"hydrogen_is": "a hydroxyl", "hydrogen": [{"nearest_O_Å": 0.994, "next_O_Å": 2.84, "between_those_O_Å": 3.36, "nearest_O's_metals": "Zn at 2.06 Å (4 O), In at 2.33 Å (6 O)", "Bader_charge_e": 0.46}], "trapped_electrons": {"of_the_highest_filled_level": "Sn with 5 O has 21% (and gains 0.93 e)"}}, "end_over_the_start_eV": {"r²SCAN": 0.38, "HSE06": 0.45, "DD-PBE0": 0.49, "HISS": 0.89, "HSE06, relaxed": 0.44}, "barrier_eV": {"r²SCAN": 0.92, "HSE06": 1.07, "DD-PBE0": 1.11, "HISS": 1.44, "HSE06, relaxed": 1.07}, "barrier's_range_across_methods": {"eV": 0.52, "percent_of_their_mean": 47}, "zero-point_change_eV": -0.13, "rates": {"100 °C": {"prefactor_THz": 2000.0, "log10_of_the_rate_per_second": {"r²SCAN": 2.9, "HSE06": 0.8, "DD-PBE0": 0.4, "HISS": -4.2, "HSE06, relaxed": 0.8}, "range_in_decades": 7.1, "H's_rate_over_D's": 3.2}, "250 °C": {"prefactor_THz": 620.0, "log10_of_the_rate_per_second": {"r²SCAN": 5.9, "HSE06": 4.5, "DD-PBE0": 4.1, "HISS": 0.9, "HSE06, relaxed": 4.5}, "range_in_decades": 5.0, "H's_rate_over_D's": 2.1}, "400 °C": {"prefactor_THz": 370.0, "log10_of_the_rate_per_second": {"r²SCAN": 7.7, "HSE06": 6.5, "DD-PBE0": 6.3, "HISS": 3.8, "HSE06, relaxed": 6.5}, "range_in_decades": 3.9, "H's_rate_over_D's": 1.8}}, "notes": ["At the end, in r²SCAN, the highest filled level lies over the conduction edge or within 0.3 eV of it, so in a larger cell the band may take its electrons."]}]}], "note_on_the_runs": "A run of rough relaxations has up to four, with the time of all and the steps of the longest.", "run_times": ["rough r²SCAN relaxations of a search, in our DFT code, 16 runs (146 atoms): 112 to 1,284 s each on 4 vCPUs (AMD EPYC, Intel Xeon).", "rough r²SCAN bands, with their saddles and descents, in our DFT code, 59 runs (146 atoms): 260 to 6,506 s each on 4 vCPUs (AMD EPYC, Intel Xeon).", "r²SCAN saddle search and single point, in our DFT code, 6 runs (146 atoms): 233 to 1,850 s each on 8 vCPUs (AMD EPYC, Intel Xeon).", "single points in HSE06, DD-PBE0, HISS, with the search for lower states, in our DFT code, 10 runs (146 atoms): 37 to 63 s each on one H100.", "HSE06 saddle search and single point, in our DFT code, 5 runs (146 atoms): 27 to 43 s each on one H100.", "r²SCAN relaxation and single point, in our DFT code, 5 runs (146 atoms): 297 to 1,694 s each on 8 vCPUs (Intel Xeon).", "HSE06 relaxation and single point, in our DFT code, 5 runs (146 atoms): 21 to 39 s each on one H100.", "the whole cell's rough r²SCAN force constants, by finite differences, in our DFT code, 8 runs (146 atoms): 138 to 171 s each on one H100.", "single points in r²SCAN, HSE06, DD-PBE0, HISS, with the search for lower states, in our DFT code, 3 runs (146 atoms): 43 to 62 s each on one H100."]}